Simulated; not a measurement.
{"formula": "MgZnSe2", "space_group": "Pmc2_1", "property": "band gap's change with temperature", "method": {"name": "the non-adiabatic theory of Allen, Heine and Cardona, with r²SCAN's electrons and harmonic phonons from displaced atoms in a supercell, and a learned potential's thermal expansion", "program": "VASP 6.6.1, with our DFT code for the Born charges, the electronic permittivity and the expansion's effect on the gap; UPET 0.3.1 for the learned potentials; phonopy 4.13.0 to test the phonons; and our own scripts for the force constants, the longest polar waves, Fröhlich's estimate and the expansion", "known_error": "In our tests on tetrahedral group IV, III–V and II–VI semiconductors, 12 slopes near 300 K were typically 12% off measurement, mostly too gentle, and 15 zero-point shifts 40% off (most against the values in Miglio et al., arXiv:2011.12765), mostly too large in size, but other crystals may err far more: in LiH the method missed nearly all of the gap's measured fall from 0 to 300 K."}, "notes": ["Each shift, and each change of the cell, is from the static crystal, whose atoms are at rest. A band edge's shift is positive upward in energy. The edges' wave vectors are the ground state's, and a real or warm crystal may order its valleys otherwise. Excitons, spin–orbit coupling and the phonons' anharmonicity are left out.", "The thermal expansion is by the quasi-harmonic approximation to first order, in the learned potential PET-OMAD, on a structure that the potential relaxed and DFT didn't. Its strains are put on the cell that is given, and DFT gives their effect on the gap.", "Such potentials' expansions are typically 10 to 20% off measurement, and sometimes far more, and they often err on which axis expands more.", "The phonons were calculated in one supercell, of 64 atoms and with one wave vector for its electrons, and interpolated to a mesh of 24×14×14, with a correction for longer polar waves.", "A broadening of the levels by 20 meV leaves the polar phonons' part of the slope unsure by about 20%, and usually too steep.", "The interpolation has the atoms' dipoles but not their quadrupoles, which overstates the piezoelectric coupling to sound, and can steepen the gap's fall by a few hundredths of a meV/K.", "The vibrations are calculated without rVV10, in the cell that was relaxed with it.", "Fröhlich's binding, αħω, is what the field of the polar phonons alone would give a carrier at its band edge, and is only for comparison. Its mass is the square of the mean of √m over directions and over the edge's bands, a polar phonon's energy from the edge.", "The gap at 300 K is the ground state's gap plus the shift, so it has that gap's error.", "The remaining notes are on the crystal's structure and ground state.", "The gap in r²SCAN+rVV10 is typically 20 to 30% too narrow, by our tests."], "structure": {"cell": {"a": 4.081, "b": 7.11, "c": 6.685}, "sites": [["Mg", "2a", 0, 0.1706, 0], ["Zn", "2b", 0.5, 0.3363, 0.4994], ["Se", "2a", 0, 0.1738, 0.3841], ["Se", "2b", 0.5, 0.3436, 0.8662]], "relaxed_in": "r²SCAN+rVV10", "starting_structure": "a calculated one from the Alexandria database"}, "values": {"slope_at_300_K_meV_per_K": -0.66, "zero_point_shift_meV": -121, "shift_at_300_K_meV": -261, "change_from_0_to_300_K_meV": -140, "band_gap_at_300_K_in_r²SCAN+rVV10_eV": 2.23, "by_vibrations_at_a_fixed_lattice": {"slope_at_300_K_meV_per_K": -0.59, "zero_point_shift_meV": -102, "shift_at_300_K_meV": -232}, "by_thermal_expansion": {"slope_at_300_K_meV_per_K": -0.07, "zero_point_shift_meV": -19, "shift_at_300_K_meV": -29}, "valence_edge_at_a_fixed_lattice": {"at": "Γ", "slope_at_300_K_meV_per_K": 0.32, "zero_point_shift_meV": 63, "shift_at_300_K_meV": 133}, "conduction_edge_at_a_fixed_lattice": {"at": "Γ", "slope_at_300_K_meV_per_K": -0.26, "zero_point_shift_meV": -39, "shift_at_300_K_meV": -99}, "frohlich_coupling": {"hole": 1.4, "electron": 0.56}, "frohlich_binding_meV": {"hole": 51, "electron": 20}, "frohlich_mass_m_e": {"hole": 1.2, "electron": 0.18}, "mean_electronic_permittivity": 5.2, "mean_static_permittivity": 7.9, "mean_polar_phonon_meV": 35, "mean_phonon_meV": 22, "rms_displacement_along_one_axis_pm": {"Mg": {"0 K": 6.0, "300 K": 12.0}, "Zn": {"0 K": 5.0, "300 K": 12.0}, "Se": {"0 K": 4.4, "300 K": 10.7}}, "volume_change_in_a_learned_potential_percent": {"0 K": 0.47, "300 K": 0.74}, "axes_change_at_300_K_in_a_learned_potential_percent": {"a": 0.2, "b": 0.4, "c": 0.13}}, "ground_state": {"method": "r²SCAN+rVV10", "program": "our DFT code", "energy_above_hull_meV_per_atom": 27, "band_gap_eV": 2.49, "magnetic_order": "none"}, "notes_on_the_results": {"notes": ["A second learned potential, PET-MAD, gives its own expansion, likewise of a structure that it relaxed, which moves the gap by −19 meV at 0 K and −33 meV at 300 K, with a slope of −0.088 meV/K.", "Halving that mesh moves the shifts at 0 and 300 K by 13 and 1 meV, and the slope by 0.06 meV/K.", "In VASP's runs for the vibrations, the gap between the wave vectors of the ground state's edges is 2.54 eV before any shift."]}, "run_times": {"this_property": ["Our DFT code, r²SCAN single point (8 atoms, 90 k-points): 11 s on 4 vCPUs (AMD EPYC).", "Our DFT code, r²SCAN DFPT permittivity and Born charges with their ground state (8 atoms, 90 k-points, further k-points of its own for the field's response): 32 s on 16 vCPUs (AMD EPYC).", "The learned potential PET-OMAD, relaxation, and quasi-harmonic phonons in supercells (8-atom unit cell): 1.9 min on 4 vCPUs (AMD EPYC).", "Our DFT code, r²SCAN+rVV10 single point, 7 runs (8 atoms, 192 k-points): 17 to 20 s each on 4 vCPUs (AMD EPYC), summing to 2.1 min.", "Our DFT code, r²SCAN+rVV10 single point with band energies, 7 runs (8 atoms, 54 k-points, bands at 54 k-points): 15 to 17 s each on 4 vCPUs (AMD EPYC), summing to 1.9 min.", "The learned potential PET-MAD, relaxation, and quasi-harmonic phonons in supercells (8-atom unit cell): 1.9 min on 4 vCPUs (AMD EPYC)."]}}